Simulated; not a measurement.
{"formula": "Be2SnGeP4", "space_group": "I-4", "property": "point defect", "of": {"defect": "interstitial H"}, "method": {"name": "r²SCAN supercell at one k-point, searched from several starting structures in PBEsol, corrected for its size, and set against HSE06's band edges", "program": "VASP 6.6.1, with our DFT code for the band edges and the permittivity, and pydefect 0.10.1 for the correction", "known_error": "Hydrogen's levels were 0.07 eV from measured ones on average in eight semiconductors; formation energies were 0.5 eV off for Schottky and Frenkel pairs, nearly all in halides, and a like calculation of neutral oxygen vacancies was 0.8 eV off."}, "notes": ["Charges from +1 to −1 were calculated, in a supercell of 48 atoms whose images lie 9.9 Å apart. There, at one mean-value k-point, away from Γ, VASP relaxed ten defect structures with PBEsol, and then, with r²SCAN, the best at each charge that the defect held. A relaxation stops, often at its first step in the second functional, once it is predicted to gain under 4 meV more in the first or 8 meV in the second, and that gain is counted. One that runs out of steps may have up to 50 meV left. The size correction (after Kumagai and Oba) uses a static permittivity of 11.3 to 11.4 by axis.", "H₂ is taken as no richer than at 1000 K and 1 bar, and all else is at 0 K.", "Only its likeliest places were calculated, so a lower one may have been missed. Only the nearest neighbours are listed, so longer bonds may be left out.", "The remaining notes are on the crystal's structure and ground state.", "The gap in r²SCAN is typically 20 to 30% too narrow, by our tests."], "values": {"host_band_gap_eV": 1.63, "stable_charges": [1, -1], "transition_levels": [{"charges": "+1/-1", "above_valence_band_eV": 1.31, "below_conduction_band_eV": 0.32}], "formation_energy_with_fermi_level_at_valence_band_top_eV": {"+1": 0.98, "0": 2.47, "-1": 3.6}, "formation_energy_with_fermi_level_in_mid_gap_eV": 1.79, "growth_for_these_energies": {"favours_the_defect": "most", "chemical_potentials_from_elements_at_0_K_eV": {"H": -0.71}, "in_equilibrium_with": ["H₂ gas at 1000 K and 1 bar"]}, "capture_of_a_carrier": {"charge_before": -1, "captures": "hole", "zero_phonon_line_eV": 1.13, "relaxation_energy_eV": 0.42, "mean_phonon_energy_meV": 35, "huang_rhys_factor": 12.0, "classical_barrier_to_nonradiative_capture_eV": 0.3, "emission_peak_if_radiative_eV": 0.71, "emission_width_at_300_K_eV": 0.37}}, "structure": {"cell": {"a": 5.298, "c": 10.646}, "sites": [["Be", "2a", 0, 0, 0], ["Be", "2c", 0, 0.5, 0.25], ["Sn", "2b", 0, 0, 0.5], ["Ge", "2d", 0, 0.5, 0.75], ["P", "8g", 0.2121, 0.235, 0.1302]], "relaxed_in": "r²SCAN", "starting_structure": "a calculated one from the Open Quantum Materials Database"}, "ground_state": {"method": "r²SCAN", "program": "our DFT code", "energy_above_hull_meV_per_atom": 15, "magnetic_order": "none"}, "notes_on_the_results": {"notes": ["Aligned by the mean electrostatic potential, HSE06's valence-band top lies 0.29 eV below r²SCAN's, and its conduction-band bottom 0.16 eV above r²SCAN's, whose gap is 1.18 eV with the supercell's settings. These values leave out spin–orbit coupling, which narrows the ground state's gap by 0.03 eV. Unless it is said below, a deep level stays put while those edges move, so its depth changes by that edge's shift.", "The level (+1/−1) takes more than one electron at once (negative U), and there the charge 0 lies 0.18 eV higher.", "At a charge of +1, it has 1 P at 1.39 Å. At a charge of −1, it has 2 P at 1.79 Å.", "At a charge of −1 the defect can capture a hole from the valence-band top, which frees 1.13 eV. The atoms then move, by 2.4 amu^½ Å in mass-weighted distance, and give 0.42 eV to phonons, so the emission peaks at 0.71 eV. Of that relaxation, 0.02 eV is the correction for the cell's size, mostly for the ions' polarisation beyond it. The motion and its forces are only those within the cell. By the forces that set off that motion, the phonons' mean energy is 35 meV, and so the Huang–Rhys factor is 12. That makes the band 0.29 eV wide at half its height in the cold, and 0.37 eV at 300 K. The two states' parabolas cross 0.30 eV up, which is the classical barrier to capture without light. Any error in HSE06's gap passes into these energies. This capture is at the level (0/−1), 1.13 eV above the valence-band top and 0.50 eV below the conduction-band bottom. That isn't among the levels above, since the state at a charge of 0 misses being stable by 0.18 eV where it comes nearest. In that state, with one unpaired electron and 54% of the atoms' spin on one H, two Ge and one P, it has 1 Be at 1.54 Å and 1 P at 1.75 Å. Stiff modes rule the phonons' mean energy, so the Huang–Rhys factor is a lower bound. In our tests in GaN, this method's emission peaks were 0.15 to 0.9 eV too low."]}, "run_times": {"this_property": ["Our DFT code, r²SCAN single point (8 atoms, 75 k-points): 8 s on 4 vCPUs (Intel Xeon Platinum 8259CL).", "Our DFT code, HSE06 single point with band energies, 2 runs (8 atoms, 5×5×5 k-mesh): 53 s (bands at 1 k-point) and 65 s (bands at 3 k-points) on 16 vCPUs (Intel Xeon).", "Our DFT code, r²SCAN single point with band energies (8 atoms, 128 k-points, bands at 4 k-points): 6 s on 4 vCPUs (AMD EPYC).", "Our DFT code, r²SCAN DFPT Γ-point phonons, permittivity and Born charges with their ground state (8 atoms, 144 k-points, further k-points of its own for the field's response): 26 s on 16 vCPUs (AMD EPYC).", "pydefect, finite-size charge corrections, 11 runs: 2 to 3 s each on 4 vCPUs (AMD EPYC), summing to 24 s.", "Its runs, timed or not, include those on the perfect crystal, and any on an element, but not those behind its hull of competing phases."]}}